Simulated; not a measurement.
{"formula": "NaNdS2", "space_group": "R-3m", "property": "surface energy and band edges", "of": {"face": "(1 0 -1 4)", "termination": "NaNdS2, with NaNdS2 at 2.90 Å beneath it as cut"}, "method": {"name": "r²SCAN on a slab, with HSE06 for the band edges that are marked so", "program": "our DFT code", "known_error": "In our tests on ten faces, ionisation energies were on average 0.4 eV off in HSE06 and 0.8 in r²SCAN, and up to 1.1 and 1.7 too low (MgO), and seven faces' affinities 0.3 and 0.4 eV off on average, and up to 0.9 and 1.2; the surface energy is untested."}, "notes": ["The band edges are the crystal's own, and leave out the face's states in the gap.", "The cut breaks 5.9 Na–S (2.96 Å) and 5.9 Nd–S (2.85 Å) bonds per nm², for the two new faces together.", "The band edges leave out the 4f levels of Nd, which may really lie in the gap and set the ionisation energy or the affinity.", "The slab is bare and stoichiometric. A learned potential (PET-OMat) chose its cut and starting positions, from which r²SCAN relaxed it, with its middle held. A reconstruction may have been missed.", "The remaining notes are on the crystal's structure and ground state.", "Nd is calculated as trivalent, with its 4f electrons held in the core, so their moment and levels are left out. Its PAW file is pslibrary's, regenerated with an added f projector that was set by agreement with VASP.", "The gap in r²SCAN is usually too narrow, but the 4f levels that are left out, above all Pr's and Tb's, can really lie inside a wide gap, and make the real one narrower still."], "caution": "The crystal's structure or ground state is in some doubt; see the notes after the results.", "structure": {"cell": {"a": 4.123, "c": 19.941}, "sites": [["Na", "3a", 0, 0, 0], ["Nd", "3b", 0, 0, 0.5], ["S", "6c", 0, 0, 0.2452]], "relaxed_in": "r²SCAN", "starting_structure": "a calculated one from the Materials Project", "slab": {"atoms": 28, "thickness_A": 20.3, "surface_cell": {"a": 4.12, "b": 8.18, "gamma": 90.0}}}, "values": {"surface_energy_J_per_m2": 0.48, "ionisation_energy_eV": 5.38, "electron_affinity_eV": 2.84, "ionisation_energy_hse06_eV": 5.72, "electron_affinity_hse06_eV": 2.65, "gap_at_face_eV": 2.39, "filled_surface_states_above_valence_top_eV": 0.14, "tensile_surface_stress_averaged_over_directions_N_per_m": 0.6, "outer_atoms_move_out_from_slab_middle_A": {"S": 0.0, "Na": -0.04, "Nd": -0.14}}, "ground_state": {"method": "r²SCAN", "program": "our DFT code", "energy_above_hull_meV_per_atom": 0, "magnetic_order_without_4f_moments": "none"}, "notes_on_the_results": {"notes": ["The remaining notes are on the crystal's structure and ground state.", "Only estimates put some other structures of this formula higher, so one may still be lower. They rest partly on a stored DFT result in VASP's r²SCAN, shifted by a fit to the scale of our DFT code's r²SCAN, and partly on a structure that a learned potential relaxed, and DFT didn't."]}, "run_times": {"this_property": ["The learned potential PET-OMat, first guess at the structure, which DFT may not use (4 atoms): 9 s on 4 vCPUs (AMD EPYC).", "The learned potential PET-OMat, screening and relaxations of candidate slabs, 3 runs (at most 128 atoms): from 21 s (1 face) to 2.5 min (13 faces) on 16 vCPUs (AMD EPYC), summing to 3.5 min.", "Our DFT code, r²SCAN relaxation in a fixed cell, 6 runs (cell with vacuum): from 10 s (24 atoms, 12 k-points, 3 steps) to 61 s (32 atoms, 6 k-points, 4 steps) on 16 vCPUs (Intel Xeon), summing to 2.9 min.", "Our DFT code, r²SCAN single point, 10 runs: from 9 s (4 atoms, 135 k-points) to 47 s (28 atoms, 15 k-points, cell with vacuum) on 4 vCPUs (Intel Xeon), summing to 4.0 min.", "Our DFT code, r²SCAN single point, 2 runs (9 k-points, cell with vacuum): 20 s (32 atoms) and 22 s (48 atoms) on 16 vCPUs (Intel Xeon).", "Our DFT code, r²SCAN single point with band energies, 3 runs (cell with vacuum): from 29 s (24 atoms, 15 k-points, bands at 26 k-points) to 57 s (48 atoms, 9 k-points, bands at 20 k-points) on 16 vCPUs (Intel Xeon), summing to 1.9 min.", "Our DFT code, r²SCAN single point with band energies (4 atoms, 108 k-points, bands at 1 k-point): 8 s on 4 vCPUs (Intel Xeon).", "Our DFT code, HSE06 single point with band energies (4 atoms, 108 k-points, bands at 2 k-points): 27 s on 16 vCPUs (Intel Xeon).", "Our DFT code, HSE06 single point, 3 runs (cell with vacuum): from 91 s (16 atoms, 6 k-points) to 14 min (32 atoms, 4 k-points) on 16 vCPUs (Intel Xeon), summing to 20 min.", "Together these used 8.1 vCPU-hours.", "These runs were for 3 cuts of its faces together."]}}